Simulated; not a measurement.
{"formula": "KUBr5", "space_group": "C2/c", "property": "band gap", "method": {"name": "HSE06, without phonons or spin–orbit coupling", "program": "dft", "known_error": "We have no test on such magnets, and in our tests on four magnetic dioxides of actinides HSE06 missed the measured gap by 0.3 eV on average."}, "notes": ["Spin–orbit coupling, which is left out, splits a partly filled f shell, and may change this gap markedly.", "Coordinates of k are in the reciprocal axes of the conventional cell.", "The remaining notes are on the crystal's structure and ground state.", "The ground state's moments on uranium are the spins alone, without the orbital moments that spin–orbit coupling brings. The real moments on uranium, and their order, may be quite different, or they may vanish.", "r²SCAN+U can choose the wrong magnetic order, or give one to a crystal that really has none."], "caution": "The crystal's structure or ground state is in some doubt; see the notes after the results.", "structure": {"cell": {"a": 12.604, "b": 8.614, "c": 11.315, "beta": 113.63}, "sites": [["K", "4e", 0, 0.4712, 0.25], ["U", "4a", 0, 0, 0], ["Br", "4e", 0, 0.0782, 0.25], ["Br", "8f", 0.0873, 0.2948, 1.0042], ["Br", "8f", 0.2176, 0.1167, 0.6236]], "relaxed_in": "r²SCAN+U (U = 1 eV on uranium)", "starting_structure": "a calculated one from the Alexandria database"}, "values": {"band_gap_eV": 3.21, "gap_type": "indirect", "valence_top_at": "Γ", "conduction_bottom_at": "zone-boundary point k = (0.5, 0.5, 0)", "least_direct_gap_eV": 3.25, "least_direct_gap_at": "Γ", "band_gap_with_spin_orbit_eV": null, "sizes_of_the_largest_moments_within_atomic_spheres_μB": {"U": 1.94}}, "ground_state": {"method": "r²SCAN+U", "program": "dft", "energy_above_hull_meV_per_atom": 39, "band_gap_eV": 1.86, "band_gap_with_spin_orbit_eV": 1.73, "magnetic_order": "antiferromagnetic", "kind_of_order_is_decided_in_this_method": false}, "notes_on_the_results": {"notes": ["HSE06 with spin–orbit coupling isn't set up here for magnets. The change that the coupling makes in r²SCAN+U would leave a gap of 3.07 eV, but what it does to this partly filled shell there needn't hold in HSE06.", "The remaining notes are on the crystal's structure and ground state.", "The magnetic order is undecided, since the lowest states are too close to rank with confidence.", "The gap depends on the order: in r²SCAN+U and on the same k-points, another state, with a net moment of 2.0 μB per formula unit, has a gap that is 0.14 eV narrower."]}, "run_times": {"this_property": ["HSE06 single point with band energies (14 atoms, 15 k-points, bands at 5 k-points, spin-polarised): 23 min on 16 vCPUs (AMD EPYC).", "HSE06 single point with band energies (14 atoms, 15 k-points, bands at 7 k-points, spin-polarised): 25 min on 32 vCPUs (Intel Xeon).", "PBEsol+U single point, 2 runs (14 atoms, 9 k-points, spin-polarised): 18 s to 3.0 min each on 4 vCPUs (Intel Xeon).", "PBEsol+U search for the lowest filling of the orbitals (14 atoms, 9 k-points, spin-polarised, light settings): 3.5 min on 4 vCPUs (Intel Xeon).", "Together these used 20 vCPU-hours."]}}